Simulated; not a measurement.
{"formula": "Y2C", "space_group": "R-3m", "property": "a calculation that gave no result", "of": {"calculation": "the peeling of one layer"}, "method": {"name": "the peeling of one layer, for the crystal as relaxed in r²SCAN+rVV10", "program": "The DFT code for the ground state"}, "caution": "The crystal's structure or ground state is in some doubt; see the notes after the results.", "structure": {"cell": {"a": 3.609, "c": 18.311}, "sites": [["Y", "6c", 0, 0, 0.2601], ["C", "3a", 0, 0, 0]], "relaxed_in": "r²SCAN+rVV10", "starting_structure": "a measured one from the Crystallography Open Database"}, "ground_state": {"method": "r²SCAN+rVV10", "program": "dft", "energy_above_hull_meV_per_atom": 0, "magnetic_order": "ferromagnetic"}, "notes_on_the_results": {"notes": ["One of the crystal's layers was to be taken out into vacuum, but on the k-points that this needs, the crystal's electrons seem to have settled in another state than in its relaxation.", "The remaining notes are on the crystal's structure and ground state.", "Learned potentials relaxed some other structures of this formula and put them higher, and DFT didn't calculate them, so one may still be lower.", "DFT often gives a metal weak moments that the real one lacks, so this one's may not be real."]}, "run_times": {"this_calculation": ["r²SCAN+rVV10 single point (3 atoms, 2,475 k-points): 15 s on 4 vCPUs (AMD EPYC).", "r²SCAN+rVV10 single point (3 atoms, 2,475 k-points): 21 s on 16 vCPUs (Intel Xeon).", "Together these used 6.6 vCPU-minutes."]}}